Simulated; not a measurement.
{"formula": "CaPdNpO6", "space_group": "P-31c", "property": "effective masses", "method": {"name": "r²SCAN without spin–orbit coupling or phonons, as the bare bands' conductivity masses, averaged over each edge's carriers at 300 K", "program": "The DFT code and BoltzTraP2 26.3.1"}, "notes": ["A carrier's mass is the harmonic mean over directions.", "The distance to the next band is the least at one k-point, among the states within 0.1 eV of the edge.", "A density-of-states mass is that of one band with both spins which would hold as many carriers.", "The moments are held in their order, which a real crystal may have lost at 300 K. Another order, even of nearly the same energy, can halve or double a heavy mass.", "Values are capped at 50 mₑ. A heavier mass is only rough, and the interpolation's noise can make it far too light.", "In reality an actinide's 5f bands are much changed by spin–orbit coupling and by correlation, which are left out, so the figures for any edge that is made of them are only a rough guide.", "The remaining notes are on the crystal's structure and ground state.", "A partly filled 5f shell has several states in r²SCAN, and a calculation can end in one that is up to 0.1 eV per atom above the lowest, with another gap and another ranking of the magnetic orders.", "The ground state's moments on neptunium are the spins alone, without the orbital moments that spin–orbit coupling brings. The real moments on neptunium, and their order, may be quite different, or they may vanish.", "r²SCAN puts the filled 5f levels of neptunium too high and the empty ones too low, so the real gap may be much wider than r²SCAN's, as it was by 1.5 to 2 eV in our tests of three dioxides.", "With spin–orbit coupling a gap in r²SCAN is usually too narrow, so it needn't be nearer the real one than the gap without.", "r²SCAN can choose the wrong magnetic order, or give one to a crystal that really has none."], "caution": "Some of these results are doubtful; see the notes after them.", "structure": {"cell": {"a": 5.288, "c": 10.188}, "sites": [["Ca", "2b", 0, 0, 0], ["Pd", "2c", "1/3", "2/3", 0.25], ["Np", "2d", "2/3", "1/3", 0.25], ["O", "12i", 0.0086, 0.3597, 0.1409]], "relaxed_in": "r²SCAN", "starting_structure": "a calculated one from the Alexandria database"}, "values": {"electron_mass_mₑ": 5.5, "electron_masses_by_direction_mₑ": {"in the ab plane": 4.2, "along c": 13}, "electron_density_of_states_mass_mₑ": 13, "effective_density_of_conduction_states_at_300_K_per_cm3": 1.2e+21, "conduction_bottom_at": "M", "distance_to_the_next_conduction_band_of_its_spin_eV": 0.0, "distance_to_the_conduction_bottom_of_the_other_spin_eV": 0.02, "hole_mass_mₑ": "over 50", "hole_masses_by_direction_mₑ": {"in the ab plane": "over 50", "along c": "over 50"}, "hole_density_of_states_mass_mₑ": 32, "effective_density_of_valence_states_at_300_K_per_cm3": 4.5e+21, "valence_top_at": "M", "distance_to_the_next_valence_band_of_its_spin_eV": 0.0, "distance_to_the_valence_top_of_the_other_spin_eV": 0.22}, "ground_state": {"method": "r²SCAN", "program": "dft", "energy_above_hull_meV_per_atom": 31, "magnetic_order": "ferromagnetic", "kind_of_order_is_decided_in_this_method": false}, "notes_on_the_results": {"notes": ["Holes, whose edge lies at M: 69 mₑ in the ab plane and 340 along c, with a harmonic mean of 94. Their density-of-states mass, that of one band with both spins which would hold as many carriers as all their valleys do, is 31.9 mₑ. At the edge's own wavevector, the next band of its spin lies 0.01 eV lower. Among the states within 0.1 eV of the edge, that vertical distance falls to zero. The other spin's edge lies about 0.22 eV lower.", "HSE06 puts the valence top at Γ, so the holes' masses may differ from these.", "The gap of these bands, 1.54 eV, is well under HSE06's, 3.06, so their edges may be other states than the real ones, or have other shapes.", "The remaining notes are on the crystal's structure and ground state.", "The magnetic order is undecided, since the lowest states are too close to rank with confidence."], "on_the_method": {"known_error": "We have no test on magnets or on bands as narrow as its electrons' and holes', whose masses depend strongly on the functional, and whose real carriers often hop as small polarons."}}, "run_times": {"this_property": ["r²SCAN single point with band energies, 6 runs (18 atoms, 196 k-points, spin-polarised): from 13 s (bands at 1 k-point) to 68 s (bands at 320 k-points) on 16 vCPUs, summing to 4.3 min.", "BoltzTraP2, band interpolation and Boltzmann transport (18 atoms, 18 bands, 319 irreducible k-points): 8 s on 4 vCPUs (AMD EPYC).", "Together these used 69 vCPU-minutes."]}}